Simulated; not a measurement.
{"formula": "SrAl4O7", "space_group": "Pmn2_1", "property": "second-order optical susceptibility", "method": {"name": "r²SCAN perturbation theory to third order, for the electrons at low frequency with the ions held", "program": "The DFT code for the response for the crystal's structure, with our own scripts for the figures over directions", "known_error": "In our tests on 17 crystals with gaps over 1.5 eV in r²SCAN, a main entry was typically 15% from the one measured with infrared light and at worst 3 times it, in NaNO₂, and small entries were far rougher."}, "notes": ["The response has local fields but no excitons, and keeps r²SCAN's own gap, which is about 4.8 eV on its k-mesh, though a mesh can miss the band edges.", "d is half of χ⁽²⁾, in Voigt's notation with x, y and z along a, b and c. Symmetry, and Kleinman's at low frequency, gives the entries that aren't listed, and all change sign in the inverted crystal.", "A powder's d is Kurtz and Perry's root mean square over orientations, which ignores phase matching. The largest d is a size, without its sign.", "Miller's ratio is the powder's d over the cube of the mean linear susceptibility.", "The remaining notes are on the crystal's structure and ground state.", "The gap in r²SCAN is typically 20 to 30% too narrow, by our tests."], "structure": {"cell": {"a": 12.759, "b": 5.13, "c": 4.879}, "sites": [["Sr", "2a", 0, 0.1382, 0], ["Al", "4b", 0.1186, 0.6739, 0.4429], ["Al", "4b", 0.249, 0.1751, 0.4315], ["O", "2a", 0, 0.794, 0.327], ["O", "4b", 0.1312, 0.7431, 0.7907], ["O", "4b", 0.1349, 0.3459, 0.3608], ["O", "4b", 0.2235, 0.8589, 0.2882]], "relaxed_in": "r²SCAN", "starting_structure": "a calculated one from the Alexandria database"}, "values": {"powder_d_pm_per_V": 0.3, "largest_d_with_pump_and_harmonic_polarised_alike_pm_per_V": 0.55, "light_polarised_for_that_d": "along c", "d_pm_per_V": {"d33": -0.55, "d32": 0.25, "d31": -0.21}, "refractive_indices_for_light_polarised": {"along a": 1.633, "along b": 1.641, "along c": 1.643}, "miller_ratio_pm_per_V": 0.063}, "measured": ["Measured on SrAl4O7 (C2/c): refractive index 1.614 (at 589 nm, least principal value).", "Measured on SrAl4O7 (C2/c): refractive index 1.623 (at 589 nm, middle principal value).", "Measured on SrAl4O7 (C2/c): refractive index 1.64 (at 589 nm, greatest principal value)."], "ground_state": {"method": "r²SCAN", "program": "dft", "energy_above_hull_meV_per_atom": 81, "magnetic_order": "none"}, "notes_on_the_results": {"notes": ["The structure was relaxed with older ones.", "The remaining notes are on the crystal's structure and ground state.", "Another structure of this formula, a measured one (COD 9007445) in space group C2/c, lies 68 meV per atom below the crystal."]}, "run_times": {"this_property": ["r²SCAN DFPT Raman tensors and χ⁽²⁾ with their ground state (24 atoms, 24 k-points, further k-points of its own for the field's response): 64 s on 16 vCPUs (Intel Xeon)."]}}